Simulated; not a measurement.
{"formula": "CaSb2O6", "space_group": "P-31m", "property": "point defect", "of": {"defect": "interstitial H"}, "method": {"name": "r²SCAN supercell at one k-point, searched from several starting structures in PBEsol, corrected for its size, and set against HSE06's band edges", "program": "VASP 6.6.1, with our DFT code for the band edges and the permittivity, and pydefect 0.10.1 for the correction"}, "notes": ["Charges from +1 to −1 were calculated, in a supercell of 72 atoms whose images lie 10.1 Å apart. There, at one mean-value k-point, away from Γ, VASP relaxed ten defect structures with PBEsol, and then, with r²SCAN, the best at each charge that the defect held. A relaxation stops, often at its first step in the second functional, once it is predicted to gain under 4 meV more in the first or 8 meV in the second, and that gain is counted. One that runs out of steps may have up to 50 meV left. The size correction (after Kumagai and Oba) uses a static permittivity of 7.1 to 9.8 by axis.", "Only its likeliest places were calculated, so a lower one may have been missed. Only the nearest neighbours are listed, so longer bonds may be left out. HSE06 often makes so wide a gap too narrow, by a few tenths of an eV or, in the widest, by over 2 eV, so levels may lie further from one edge or both than is given, and one just inside the true gap may be missed. The edges' error also passes into the formation energies of charged states, and of those with a shallow or localised carrier.", "The remaining notes are on the crystal's structure and ground state.", "The gap in r²SCAN is typically 20 to 30% too narrow, by our tests."], "caution": "Some of these results are doubtful; see the notes after them.", "structure": {"cell": {"a": 5.257, "c": 5.032}, "sites": [["Ca", "1a", 0, 0, 0], ["Sb", "2d", "1/3", "2/3", 0.5], ["O", "6k", 0.3682, 0, 0.2832]], "relaxed_in": "r²SCAN", "starting_structure": "a measured one from the Crystallography Open Database"}, "values": {"host_band_gap_eV": 4.78, "stable_charges": [1, 0], "further_charges_may_be_stable": true, "transition_levels": [{"charges": "+1/0", "above_valence_band_eV": null, "below_conduction_band_eV": null}], "formation_energy_with_fermi_level_at_valence_band_top_eV": {"+1": -2.65, "0": null, "-1": 7.07}, "formation_energy_with_fermi_level_in_mid_gap_eV": -0.26, "growth_for_these_energies": {"favours_the_defect": "most", "chemical_potentials_from_elements_at_0_K_eV": {"H": -0.71}, "in_equilibrium_with": ["H₂ gas at 1000 K and 1 bar"]}, "unpaired_electrons": {"+1": 0, "0": 1}}, "ground_state": {"method": "r²SCAN", "program": "our DFT code", "energy_above_hull_meV_per_atom": 0, "magnetic_order": "none"}, "notes_on_the_results": {"notes": ["Aligned by the mean electrostatic potential, HSE06's valence-band top lies 0.86 eV below r²SCAN's, and its conduction-band bottom 0.32 eV above r²SCAN's, whose gap is 3.59 eV with the supercell's settings. These values leave out spin–orbit coupling, which hardly changes the ground state's gap. Unless it is said below, a deep level stays put while those edges move, so its depth changes by that edge's shift.", "It isn't known whether the defect can turn negative.", "At a charge of +1, it has 1 O at 1.03 Å. At a charge of 0 the defect has the localised electron. 33% of its orbital is on one Sb, with 55% in all on five O nearby. The Sb's 6 bonds to O, of 1.98 to 2.05 Å, lengthen by between 0.00 and 0.43 Å. A bond breaks between one H and one O, which part from 1.03 to 1.74 Å.", "The following capture's numbers are only for information, and aren't settled, since the energy of one of its two charges isn't. At a charge of 0 the defect can capture a hole from the valence-band top, which frees 4.05 eV. The atoms then move, by 3.0 amu^½ Å in mass-weighted distance, and give 1.55 eV to phonons, so the emission peaks at 2.49 eV. Of that relaxation, 0.32 eV is the correction for the cell's size, mostly for the ions' polarisation beyond it. The motion and its forces are only those within the cell. By the forces that set off that motion, the phonons' mean energy is 67 meV, and so the Huang–Rhys factor is 23. That makes the band 0.76 eV wide at half its height in the cold, and 0.82 eV at 300 K. The two states' parabolas cross 1.0 eV up, which is the classical barrier to capture without light. Any error in HSE06's gap passes into these energies.", "At a charge of 0 the electron is loosely trapped. In our tests such ones came out up to 1.1 eV deeper than in HSE06, so that charge's energy and levels aren't settled.", "These numbers aren't settled, and are only for information. With the Fermi level at the valence-band top, the formation energy came out at 1.39 eV at a charge of 0. A localised carrier's energy is from an orbital of the distorted cell without it, and moves with its band edge from r²SCAN to HSE06. Counted from the valence-band top, the runs put the level (+1/0) at 4.05 eV.", "H₂ is taken as no richer than at 1000 K and 1 bar, and all else is at 0 K. Steam and hydrogen's other gaseous compounds are counted only as solids at 0 K, so in a crystal that hydrogen reduces easily the true formation energy is higher. With the Fermi level less than 2.65 eV above the valence-band top its energy is below zero, so it would form until it had pushed the Fermi level back."], "on_the_method": {"known_error": "This sort of defect wasn't checked systematically, but donors' levels deeper than 0.1 eV were 0.4 eV from measured ones on average, and anion vacancies' 0.6 eV; formation energies were 0.5 eV off for Schottky and Frenkel pairs, nearly all in halides, and a like calculation of neutral oxygen vacancies was 0.8 eV off."}}, "run_times": {"this_property": ["Our DFT code, r²SCAN single point (9 atoms, 96 k-points): 4 s on 4 vCPUs (AMD EPYC).", "Our DFT code, HSE06 single point with band energies (9 atoms, 4×4×4 k-mesh, bands at 2 k-points): 21 s on 16 vCPUs (AMD EPYC).", "Our DFT code, r²SCAN single point with band energies (9 atoms, 150 k-points, bands at 4 k-points): 7 s on 4 vCPUs (AMD EPYC).", "Our DFT code, r²SCAN DFPT Γ-point phonons, permittivity and Born charges with their ground state (9 atoms, 96 k-points, further k-points of its own for the field's response): 13 s on 16 vCPUs (AMD EPYC).", "pydefect, finite-size charge corrections, 14 runs: 2 to 3 s each on 4 vCPUs (AMD EPYC), summing to 32 s.", "Its runs, timed or not, include those on the perfect crystal, and any on an element, but not those behind its hull of competing phases."]}}